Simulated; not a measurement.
{"formula": "Ca2WO5", "space_group": "P2_1/c", "property": "band gap under pressure", "method": {"name": "r²SCAN, from cells of slightly less and more volume with the shape and atoms relaxed, at 0 K", "program": "dft", "known_error": "In our tests of r²SCAN on nine mostly stiff crystals without moments, the gap's dE/d ln V was on average 1.0 eV from the measured one and its dE/dP 7 meV per GPa, though a soft crystal's error per GPa can be many times that."}, "notes": ["The slopes leave out spin–orbit coupling, which can change them.", "The remaining notes are on the crystal's structure and ground state.", "In a wide-gap oxide of Ti, V, Nb, Ta, Mo or W, the gap in r²SCAN is typically 0 to 15% below the measured edge of absorption, by our tests."], "caution": "Some of these results are doubtful; see the notes after them.", "structure": {"cell": {"a": 7.435, "b": 5.285, "c": 11.062, "beta": 109.11}, "sites": [["Ca", "4e", 0.1542, 0.0812, 0.3137], ["Ca", "4e", 0.3406, 0.5103, 0.1292], ["W", "2a", 0, 0, 0], ["W", "2b", 0.5, 0, 0], ["O", "4e", 0.0055, 0.229, 0.6126], ["O", "4e", 0.1139, 0.7033, 0.6457], ["O", "4e", 0.2511, 0.1277, 0.0003], ["O", "4e", 0.3929, 0.6926, 0.9276], ["O", "4e", 0.4438, 0.1538, 0.8332]], "relaxed_in": "r²SCAN", "starting_structure": "a calculated one from the Materials Project"}, "values": {"gap_slope_with_pressure_meV_per_GPa": -7.7, "gap_slope_with_log_volume_eV": 0.93, "least_direct_gap_slope_with_log_volume_eV": 0.93, "hydrostatic_bulk_modulus_GPa": 122}, "ground_state": {"method": "r²SCAN", "program": "dft", "energy_above_hull_meV_per_atom": 41, "band_gap_eV": 3.22, "band_gap_with_spin_orbit_eV": 3.16, "magnetic_order": "none"}, "notes_on_the_results": {"notes": ["With 2% less and more volume (steps of 0.02 in ln V), and the shape and atoms relaxed, the pressure changes by +2.55 and −2.33 GPa, which is a bulk modulus of 122 GPa. Each 1% of volume changes a by 0.27%, b by 0.36% and c by 0.30%, and the angles too.", "The r²SCAN gap changes by −20 meV when squeezed and by +18 meV when stretched, so dE/d ln V is 0.93 eV and dE/dP is −7.7 meV per GPa.", "The gap stays direct, so the least direct gap has nearly the same slope.", "A slope of under 1 eV in the volume is within the method's error, so even its sign is unsure.", "The remaining notes are on the crystal's structure and ground state.", "Learned potentials relaxed some other structures of this formula and put them higher, and DFT didn't calculate them, so one may still be lower."]}, "run_times": {"this_property": ["r²SCAN relaxation in a fixed cell, 7 runs (32 atoms, 96 k-points): from 20 s (1 step) to 42 s (5 steps) on 16 vCPUs (AMD EPYC), summing to 3.6 min.", "r²SCAN single point with band energies, 3 runs (32 atoms, 24 k-points): from 17 s (bands at 34 k-points) to 22 s (bands at 54 k-points) on 16 vCPUs (AMD EPYC), summing to 61 s.", "Together these used 74 vCPU-minutes."]}}